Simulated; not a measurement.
{"formula": "ScSi", "space_group": "Pnma", "property": "surface energy and work function", "of": {"face": "(0 0 1)", "termination": "Sc, with Si at 0.10 Å beneath it as cut"}, "method": {"name": "r²SCAN on a slab", "program": "dft", "known_error": "In our r²SCAN tests, work functions were 0.2 eV too low on average and up to 0.7 (37 faces of 16 crystals), and five elements' mean surface energies within 21% of measurement; compounds' are untested."}, "notes": ["The surface stress is rough: in our test on one face of a metal, it went from 0.8 to 1.9 N/m with the mesh and the thickness.", "The cut breaks 22.2 Sc–Sc (3.40 to 3.47 Å), 22.2 Sc–Si (2.77 to 2.98 Å) and 7.4 Si–Si (2.41 Å) bonds per nm², for the two new faces together.", "The slab is bare and stoichiometric. A learned potential (PET-OMat) chose its cut and starting positions, from which r²SCAN relaxed it. A reconstruction may have been missed, and no other thickness was tried."], "structure": {"cell": {"a": 7.393, "b": 3.662, "c": 5.336}, "sites": [["Sc", "4c", 0.1803, 0.25, 0.1178], ["Si", "4c", 0.0396, 0.25, 0.6368]], "relaxed_in": "r²SCAN", "starting_structure": "a calculated one from the Alexandria database", "slab": {"atoms": 24, "thickness_A": 16.0, "surface_cell": {"a": 3.66, "b": 7.39, "gamma": 90.0}}}, "values": {"surface_energy_J_per_m2": 1.53, "work_function_eV": 3.65, "tensile_surface_stress_averaged_over_directions_N_per_m": 0.6, "outer_atoms_move_out_from_slab_middle_A": {"Sc": -0.12}}, "ground_state": {"method": "r²SCAN", "program": "dft", "energy_above_hull_meV_per_atom": 6, "magnetic_order": "none"}, "notes_on_the_results": {"notes": ["The remaining notes are on the crystal's structure and ground state.", "The crystal lies 6 meV per atom above another structure of this formula, one from the Materials Project in space group Cmcm."]}, "run_times": {"this_property": ["The learned potential PET-OMat, first guess at the structure, which DFT may not use (8 atoms): 10 s on 4 vCPUs (AMD EPYC).", "The learned potential PET-OMat, screening and relaxations of candidate slabs, 3 runs (at most 112 atoms): from 30 s (1 face) to 1.8 min (13 faces) on 16 vCPUs (Intel Xeon), summing to 3.1 min.", "r²SCAN relaxation in a fixed cell, 3 runs (cell with vacuum): from 29 s (24 atoms, 50 k-points, 6 steps) to 49 s (32 atoms, 28 k-points, 5 steps) on 16 vCPUs (Intel Xeon), summing to 1.8 min.", "r²SCAN single point, 6 runs: from 14 s (8 atoms, 1,485 k-points) to 51 s (32 atoms, 66 k-points, cell with vacuum) on 16 vCPUs (Intel Xeon), summing to 2.6 min.", "Together these used 2.0 vCPU-hours.", "These runs were for 3 cuts of its faces together."]}}